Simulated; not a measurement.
{"formula": "TaPdTe2", "space_group": "P2_1/c", "property": "relaxed structure and formation energy", "method": {"name": "r²SCAN+rVV10", "program": "dft", "known_error": "On layered crystals in our tests, it missed measured formation enthalpies by 0.08 eV per atom and volumes by 1.9% on average. Its competing phases and elements may have used any of our builds. Put on one zero, their energies agreed within 0.13 meV per atom in nine of ten, but about one magnetic run in fifty ended in another state."}, "notes": ["A learned potential took the relaxation's first steps, and DFT finished it. No distortion of lower symmetry was looked for, except any that an order of spins or orbitals brings, so the crystal may be unstable against one.", "The values with spin–orbit coupling rest on a further run, with no atom moved. All the others leave it out.", "The hull is built from a list of measured and predicted phases of these elements, in the same method. Most of those were relaxed by a learned potential and then loosely by DFT, which in a few left the potential's cell as it was.", "In our tests the cohesive energies of 22 transition metals missed by 0.4 eV per atom on average, and a compound carries its elements' errors in proportion.", "The states at the Fermi level are averaged over about 0.1 eV.", "A label such as Te1 counts that element's sites, in the structure's order.", "The formation energy is relative to fcc Pd (ferromagnetic in r²SCAN+rVV10, unlike the real metal; the moments lower that metal by about 10 meV per Pd atom), bcc Ta and trigonal Te."], "values": {"formation_energy_eV_per_atom": -0.396, "energy_above_hull_meV_per_atom": 51, "cohesive_energy_eV_per_atom": 4.84, "band_gap_eV": 0.0, "states_at_fermi_level_per_eV_per_atom": 0.33, "unenhanced_sommerfeld_coefficient_mJ_per_K2_per_mol_of_atoms": 0.78, "density_g_per_cm3": 9.22, "volume_Å3_per_atom": 24.43, "magnetic_order": "none", "formation_energy_with_spin_orbit_eV_per_atom": -0.392, "band_gap_with_spin_orbit_eV": 0.0, "states_at_fermi_level_with_spin_orbit_per_eV_per_atom": 0.33, "dimensions_of_bonding": 2, "is_polar": false, "nearest_neighbours_Å": {"Pd–Te": 2.62, "Ta–Te": 2.79}, "neighbours": {"Pd": "4 Te at 2.62 to 2.75 Å, 1 Pd at 2.64 Å and 4 Ta at 2.80 to 3.01 Å", "Ta": "5 Te at 2.79 to 3.12 Å, 4 Pd at 2.80 to 3.01 Å and 3 Ta (2 at 3.27 and 1 at 3.42 Å) [1 more Te at 3.75 Å]", "Te1": "2 Pd at 2.73 and 2.75 Å and 3 Ta (1 at 2.79, 1 at 2.80 and 1 at 3.12 Å)", "Te2": "2 Pd at 2.62 and 2.64 Å and 2 Ta at 2.81 and 3.00 Å"}, "lowest_mixture_of_other_formulas": [{"formula": "Ta2Pd3Te5", "space_group": "Pnma", "share_of_atoms": 0.556, "formation_energy_eV_per_atom": -0.45, "structure_is_from": "the Materials Project"}, {"formula": "TaTe2", "space_group": "C2/m", "share_of_atoms": 0.333, "formation_energy_eV_per_atom": -0.428, "structure_is_from": "the Materials Project"}, {"formula": "TaPd3", "space_group": "I4/mmm", "share_of_atoms": 0.111, "formation_energy_eV_per_atom": -0.493, "structure_is_from": "the Materials Project"}], "energy_above_that_mixture_meV_per_atom": 51}, "structure": {"cell": {"a": 8.401, "b": 6.339, "c": 8.339, "beta": 118.31}, "sites": [["Pd", "4e", 0.1277, 0.145, 0.0588], ["Ta", "4e", 0.0196, 0.519, 0.8054], ["Te", "4e", 0.2234, 0.7278, 0.137], ["Te", "4e", 0.3253, 0.2389, 0.4074]], "relaxed_in": "r²SCAN+rVV10", "before_relaxation": {"source": "a calculated one from the Alexandria database", "space_group": "P2_1/c", "cell": {"a": 8.712, "b": 6.374, "c": 8.438, "beta": 117.93}, "sites": [["Pd", "4e", 0.1247, 0.1457, 0.0575], ["Ta", "4e", 0.0186, 0.5195, 0.8033], ["Te", "4e", 0.2161, 0.7252, 0.1349], ["Te", "4e", 0.316, 0.2352, 0.4049]]}}, "notes_on_the_results": {"notes": ["Through its 4 Te, Pd shares edges with 1 Pd and 4 Ta, and corners with 2 Pd (Pd–Te–Pd 112°) and 2 Ta. Through its 5 Te, Ta shares edges with 4 Pd and 3 Ta, and corners with 2 Pd and 2 Ta (Ta–Te–Ta 119°).", "The strongest bonds, judged by their lengths, form layers, and the shortest contact between those is Te–Te at 3.90 Å.", "Another structure of this formula, one built by analogy with a form of TaNiTe₂, in space group Pmna, lies 5 meV per atom above the crystal, which counts as a tie, and has nearly the same volume.", "No lower state came from starting with parallel or opposed spins."]}, "run_times": {"relaxation_and_ground_state": ["The learned potential PET-MAD, first guess at the structure, which DFT may not use (16 atoms): 13 s on 4 vCPUs (AMD EPYC).", "r²SCAN+rVV10 single point (16 atoms, 24 k-points, spin-polarised): 30 s on 4 vCPUs (Intel Xeon).", "r²SCAN+rVV10 single point, 11 runs (light settings): from 8 s (16 atoms, 100 k-points) to 55 s (32 atoms, 48 k-points, spin-polarised) on 16 vCPUs, summing to 4.1 min.", "r²SCAN+rVV10 relaxation, 2 runs (16 atoms): 49 s (96 k-points, 10 steps) and 70 s (240 k-points, 7 steps) on 16 vCPUs (Intel Xeon).", "r²SCAN+rVV10 single point with band energies (16 atoms, 120 k-points, bands at 191 k-points): 24 s on 16 vCPUs (AMD EPYC).", "r²SCAN+rVV10 single point with density of states (16 atoms, 60 k-points, 480-point k-mesh for the density of states): 20 s on 16 vCPUs (Intel Xeon).", "r²SCAN+rVV10+SOC single point with density of states (16 atoms, 60 k-points, 480-point k-mesh for the density of states): 3.6 min on 16 vCPUs (Intel Xeon).", "Together these used 2.8 vCPU-hours."]}}